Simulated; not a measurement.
{"formula": "Ba3Au4Ge4", "space_group": "Immm", "property": "relaxed structure and formation energy", "method": {"name": "r²SCAN", "program": "dft", "known_error": "On alloys and other crystals with few anions or none in our tests, it missed measured formation enthalpies by 0.05 eV per atom and volumes by 1.5% on average."}, "notes": ["A learned potential took the relaxation's first steps, and DFT finished it. No distortion of lower symmetry was looked for, except any that an order of spins or orbitals brings, so the crystal may be unstable against one.", "The values with spin–orbit coupling rest on a further run, with no atom moved. All the others leave it out.", "The hull is built from a list of measured and predicted phases of these elements, in the same method. Most of those were relaxed by a learned potential and then loosely by DFT, which in a few left the potential's cell as it was.", "In our tests the cohesive energies of 22 transition metals missed by 0.4 eV per atom on average, and a compound carries its elements' errors in proportion.", "The states at the Fermi level are averaged over about 0.1 eV.", "A label such as Ba1 counts that element's sites, in the structure's order.", "The formation energy is relative to bcc Ba, fcc Au and diamond Ge.", "Our list of phases has no other structure of this formula, so none was compared."], "values": {"formation_energy_eV_per_atom": -0.642, "energy_above_hull_meV_per_atom": 21, "cohesive_energy_eV_per_atom": 3.85, "band_gap_eV": 0.0, "states_at_fermi_level_per_eV_per_atom": 0.5, "unenhanced_sommerfeld_coefficient_mJ_per_K2_per_mol_of_atoms": 1.17, "density_g_per_cm3": 8.78, "volume_Å3_per_atom": 25.62, "magnetic_order": "none", "formation_energy_with_spin_orbit_eV_per_atom": -0.65, "band_gap_with_spin_orbit_eV": 0.0, "states_at_fermi_level_with_spin_orbit_per_eV_per_atom": 0.5, "dimensions_of_bonding": 3, "is_polar": false, "nearest_neighbours_Å": {"Ge–Ge": 2.51, "Au–Ge": 2.62, "Ba–Au": 3.45}, "neighbours": {"Ba1": "4 Au at 3.46 Å and 8 Ge at 3.53 Å", "Ba2": "8 Au (2 at 3.45, 2 at 3.54 and 4 at 3.56 Å) and 6 Ge (2 at 3.53 and 4 at 3.55 Å) [1 more Ge at 3.92 Å]", "Au1": "4 Ge (2 at 2.66 and 2 at 2.69 Å), 4 Au at 3.30 Å and 4 Ba (2 at 3.45 and 2 at 3.54 Å)", "Au2": "3 Ge (2 at 2.62 and 1 at 2.64 Å) and 6 Ba (2 at 3.46 and 4 at 3.56 Å)", "Ge1": "1 Ge at 2.51 Å, 2 Au at 2.62 Å and 6 Ba at 3.53 Å", "Ge2": "5 Au (1 at 2.64, 2 at 2.66 and 2 at 2.69 Å) and 4 Ba at 3.55 Å [1 more Ba at 3.92 Å]"}, "lowest_mixture_of_other_formulas": [{"formula": "Ba2AuGe3", "space_group": "Fmmm", "share_of_atoms": 0.545, "formation_energy_eV_per_atom": -0.731, "structure_is_from": "OQMD"}, {"formula": "BaAu3Ge", "space_group": "P4/nmm", "share_of_atoms": 0.455, "formation_energy_eV_per_atom": -0.582, "structure_is_by_analogy": true}], "energy_above_that_mixture_meV_per_atom": 21}, "structure": {"cell": {"a": 4.591, "b": 4.741, "c": 25.899}, "sites": [["Ba", "2a", 0, 0, 0], ["Ba", "4j", 0.5, 0, 0.1494], ["Au", "4i", 0, 0, 0.2489], ["Au", "4j", 0.5, 0, 0.4026], ["Ge", "4i", 0, 0, 0.4516], ["Ge", "4j", 0.5, 0, 0.3005]], "relaxed_in": "r²SCAN", "before_relaxation": {"source": "a calculated one from the Open Quantum Materials Database", "space_group": "Immm", "cell": {"a": 4.645, "b": 4.76, "c": 26.221}, "sites": [["Ba", "2a", 0, 0, 0], ["Ba", "4j", 0.5, 0, 0.1492], ["Au", "4i", 0, 0, 0.2491], ["Au", "4j", 0.5, 0, 0.4025], ["Ge", "4i", 0, 0, 0.4516], ["Ge", "4j", 0.5, 0, 0.3008]]}}, "notes_on_the_results": {"notes": ["The relaxed crystal is itself among the listed phases, one from OQMD.", "No lower state came from starting with parallel or opposed spins."]}, "run_times": {"relaxation_and_ground_state": ["The learned potential PET-MAD, first guess at the structure, which DFT may not use (11 atoms): 14 s on 4 vCPUs (AMD EPYC).", "r²SCAN single point, 11 runs (11 atoms): from 12 s (128 k-points, light settings) to 3.8 min (120 k-points, spin-polarised, light settings) on 4 vCPUs, summing to 15 min.", "r²SCAN single point, 2 runs (22 atoms, spin-polarised, light settings): 41 s (120 k-points) and 6.2 min (64 k-points) on 16 vCPUs.", "r²SCAN relaxation (11 atoms, 128 k-points, 5 steps): 44 s on 16 vCPUs (AMD EPYC).", "r²SCAN single point with band energies (11 atoms, 200 k-points, bands at 142 k-points): 15 s on 16 vCPUs (AMD EPYC).", "r²SCAN single point with density of states (11 atoms, 144 k-points, 1,152-point k-mesh for the density of states): 13 s on 16 vCPUs (AMD EPYC).", "r²SCAN+SOC single point with density of states (11 atoms, 144 k-points, 1,152-point k-mesh for the density of states): 8.5 min on 16 vCPUs (AMD EPYC).", "Together these used 5.5 vCPU-hours."]}}